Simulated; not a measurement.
{"formula": "Ce2AmN3", "space_group": "Immm", "property": "relaxed structure and formation energy", "method": {"name": "r²SCAN", "program": "dft", "known_error": "On compounds of Pa to Cm in our tests, with or without rVV10, it missed over 50 measured formation enthalpies by 0.07 to 0.08 eV per atom and 147 volumes by 2.2% on average."}, "notes": ["DFT took every step of the relaxation. No distortion of lower symmetry was looked for, except any that an order of spins or orbitals brings, so the crystal may be unstable against one.", "The values with spin–orbit coupling rest on a further run, with no atom moved and the spins started along c. All the others leave it out. With Pa to Cm we haven't tested the coupling's effect on the formation energy against measurement, and it can differ much between functionals and between programs.", "The hull is built from a list of measured and predicted phases of these elements, in the same method. Most of those were relaxed by a learned potential and then loosely by DFT, which in a few left the potential's cell as it was.", "In our tests the cohesive energies of Th to Cm missed by up to 1 eV per atom.", "The density takes Am's mass number as 243.", "The states at the Fermi level are averaged over about 0.1 eV.", "A label such as N1 counts that element's sites, in the structure's order.", "The formation energy is relative to fcc Ce, distorted double hcp Am (antiferromagnetic in r²SCAN, unlike the real metal) and N₂ molecules.", "Our list of phases has no other structure of this formula, so none was compared.", "Nearly all the compounds of Am from which the hull is built are copies of like elements' compounds, so a missing competing phase is likelier than usual.", "r²SCAN leaves the 4f electron of trivalent Ce at the Fermi level, which can make an insulator a metal. A partly filled 4f shell has several states in r²SCAN, and a calculation can end in one that is up to 0.1 eV per atom above the lowest.", "A partly filled 5f shell has several states in r²SCAN, and a calculation can end in one that is up to 0.1 eV per atom above the lowest, with another gap and another ranking of the magnetic orders. In our tests, r²SCAN's volumes for metals with moments on americium ran from 4 to 15% too large. In our tests against measurement, r²SCAN bound trivalent americium too weakly, by about 0.8 eV for each Am atom, and tetravalent by 0.4. So it can make americium divalent where it really isn't.", "The moments on americium are the spins alone, without the orbital moment. In trivalent americium, the usual kind, the orbital moment cancels the spin, so americium may really have no moment.", "Americium has no stable isotope, so this crystal is radioactive.", "DFT can miss strong correlation in the 5f bands of americium, so the real states at the Fermi level may be quite different.", "r²SCAN can give a metal moments that are too large, or that the real one lacks, and can choose the wrong order.", "The moment on Ce is the spin alone, without the orbital moment, which opposes the spin and is usually larger."], "values": {"formation_energy_eV_per_atom": -1.564, "energy_above_hull_meV_per_atom": 5, "cohesive_energy_eV_per_atom": 5.66, "band_gap_eV": 0.0, "states_at_fermi_level_per_eV_per_atom": 1.16, "unenhanced_sommerfeld_coefficient_mJ_per_K2_per_mol_of_atoms": 2.73, "density_g_per_cm3": 9.71, "volume_Å3_per_atom": 16.12, "magnetic_order": "antiferromagnetic", "kind_of_order_is_decided_in_this_method": true, "net_moment_μB_per_formula_unit": 0.0, "formation_energy_with_spin_orbit_eV_per_atom": -1.596, "band_gap_with_spin_orbit_eV": 0.0, "states_at_fermi_level_with_spin_orbit_per_eV_per_atom": 1.28, "dimensions_of_bonding": 3, "is_polar": false, "nearest_neighbours_Å": {"Ce–N": 2.48, "Am–N": 2.54}, "neighbours": {"Ce": "6 N (2 at 2.48, 2 at 2.52 and 2 at 2.54 Å), 7 Ce (1 at 3.55, 2 at 3.56 and 4 at 3.58 Å) and 5 Am (4 at 3.57 and 1 at 3.58 Å) [CeN₆ octahedron]", "Am": "6 N (2 at 2.54 and 4 at 2.56 Å), 2 Am at 3.56 Å and 10 Ce (8 at 3.57 and 2 at 3.58 Å) [AmN₆ octahedron]", "N1": "4 Ce at 2.52 Å and 2 Am at 2.54 Å", "N2": "4 Ce (2 at 2.48 and 2 at 2.54 Å) and 2 Am at 2.56 Å"}, "lowest_mixture_of_other_formulas": [{"formula": "CeAmN2", "space_group": "R-3m", "share_of_atoms": 0.667, "formation_energy_eV_per_atom": -1.504, "structure_is_by_analogy": true}, {"formula": "CeN", "space_group": "Fm-3m", "share_of_atoms": 0.333, "formation_energy_eV_per_atom": -1.7, "structure_is_from": "the Materials Project"}], "energy_above_that_mixture_meV_per_atom": 5}, "structure": {"cell": {"a": 3.563, "b": 5.073, "c": 10.704}, "sites": [["Ce", "4i", 0, 0, 0.334], ["Am", "2a", 0, 0, 0], ["N", "2d", 0.5, 0, 0.5], ["N", "4j", 0.5, 0, 0.1723]], "relaxed_in": "r²SCAN", "before_relaxation": {"source": "a guess, made by putting other elements into another crystal's structure, with its cell estimated from like compounds, by learned potentials and a fit to DFT's volumes", "space_group": "Immm", "cell": {"a": 3.563, "b": 5.048, "c": 10.686}, "sites": [["Ce", "4i", 0, 0, 0.3335], ["Am", "2a", 0, 0, 0], ["N", "2d", 0.5, 0, 0.5], ["N", "4j", 0.5, 0, 0.1729]]}}, "notes_on_the_results": {"notes": ["Through its 6 N, Ce shares edges with 7 Ce and 5 Am, and corners with 4 Ce (Ce–N–Ce 177 to 180°) and 2 Am. Through its 6 N, Am shares edges with 10 Ce and 2 Am, and corners with 4 Ce and 2 Am (Am–N–Am 180°).", "The relaxed crystal is itself among the listed phases, one built by analogy with a form of Ce₂SmN₃."]}, "run_times": {"relaxation_and_ground_state": ["r²SCAN single point, 7 runs (6 atoms, spin-polarised): from 24 s (120 k-points) to 1.7 min (480 k-points, light settings) on 4 vCPUs, summing to 6.5 min.", "r²SCAN single point, 10 runs (spin-polarised): from 27 s (12 atoms, 240 k-points, light settings) to 2.6 min (12 atoms, 480 k-points) on 16 vCPUs, summing to 11 min.", "r²SCAN relaxation, 2 runs (spin-polarised): 63 s (6 atoms, 432 k-points, 5 steps) and 5.7 min (12 atoms, 480 k-points, 6 steps) on 16 vCPUs (Intel Xeon).", "r²SCAN single point with band energies (12 atoms, 480 k-points, bands at 222 k-points, spin-polarised): 2.9 min on 16 vCPUs (Intel Xeon).", "r²SCAN single point with density of states (12 atoms, 96 k-points, 768-point k-mesh for the density of states, spin-polarised): 69 s on 16 vCPUs (Intel Xeon).", "r²SCAN+SOC single point with density of states (12 atoms, 96 k-points, 768-point k-mesh for the density of states): 6.4 min on 16 vCPUs (Intel Xeon).", "Together these used 7.8 vCPU-hours."]}}